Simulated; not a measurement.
{"formula": "Ca2NpS4", "space_group": "Pbam", "property": "Bader charges", "method": {"name": "r²SCAN, with Bader's analysis of the density", "program": "our DFT code", "known_error": "In our tests on over 100 crystals, our DFT code's and VASP's mean charges of an element differed by 0.01 e in the median, and by about 0.3 e at most, in perchlorates, where our DFT code's match a calculation with all the electrons."}, "notes": ["Sites are numbered by element in the order of the structure's list, and are given only where an element's atoms differ by 0.05 e or more.", "A Bader charge is not an oxidation state: in a salt it's usually smaller, and in an alloy it also counts how the atoms share the space.", "Our own script averages the atoms' charges, and gives any maximum of the density on a bond between two like atoms of a non-metal or metalloid to those atoms.", "The values leave out spin–orbit coupling.", "The remaining notes are on the crystal's structure and ground state.", "A partly filled 5f shell has several states in r²SCAN, and a calculation can end in one that is up to 0.1 eV per atom above the lowest, with another gap and another ranking of the magnetic orders.", "The ground state's moments on neptunium are the spins alone, without the orbital moments that spin–orbit coupling brings. The real moments on neptunium, and their order, may be quite different, or they may vanish.", "r²SCAN puts the filled 5f levels of neptunium too high and the empty ones too low, so the real gap may be much wider than r²SCAN's.", "r²SCAN can choose the wrong magnetic order, or give one to a crystal that really has none."], "caution": "The crystal's structure or ground state is in some doubt; see the notes after the results.", "values": {"mean_charges_e": {"Ca": 1.54, "Np": 2.07, "S": -1.29}, "charges_of_unlike_sites_e": {"S1": -1.25, "S2": -1.33}, "mean_basin_volumes_Å3": {"Ca": 13.9, "Np": 19.0, "S": 31.0}}, "structure": {"cell": {"a": 7.033, "b": 11.957, "c": 4.062}, "sites": [["Ca", "4g", 0.0874, 0.3164, 0], ["Np", "2b", 0, 0, 0.5], ["S", "4g", 0.2476, 0.045, 0], ["S", "4h", 0.13, 0.7912, 0.5]], "relaxed_in": "r²SCAN", "starting_structure": "a calculated one from the Alexandria database"}, "ground_state": {"method": "r²SCAN", "program": "our DFT code", "energy_above_hull_meV_per_atom": 53, "magnetic_order": "ferromagnetic", "kind_of_order_is_decided_in_this_method": false}, "notes_on_the_results": {"notes": ["The remaining notes are on the crystal's structure and ground state.", "The magnetic order is undecided, since the lowest states are too close to rank with confidence.", "The gap depends on the order: in r²SCAN and on the same k-points, another state, with opposed spins and no net moment, has a gap that is 0.12 eV wider."]}, "run_times": {"this_property": ["Our DFT code, r²SCAN single point with Bader charges (14 atoms, 112 k-points, spin-polarised): 24 s on 16 vCPUs (AMD EPYC)."]}}